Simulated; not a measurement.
{"formula": "Gd4GeO8", "space_group": "Pnma", "property": "lattice thermal conductivity", "of": {"temperature_K": 600}, "method": {"name": "the phonons' Boltzmann equation with three-phonon, four-phonon and isotope scattering but none by spins, and wave-like tunnelling between branches, on forces from r²SCAN", "program": "The DFT code, phono3py 4.13 and FourPhonon 1.3, with our own scripts for the force constants", "known_error": "In our test of r²SCAN near 300 K on 7 crystals with such strongly damped phonons, it was typically a factor of 1.4 from the measured value, and mostly too low. None of those was a metal or a magnet, or held hydrogen."}, "notes": ["The crystal is taken as perfectly ordered, and any mixing of its elements on one kind of site, as in a solid solution, would usually lower the conductivity, and greatly if their masses differ widely.", "The conductivity is a mean over directions, for the perfect lattice as it is at 0 K, whether or not that survives to this temperature.", "The force constants were fitted to the forces in 36 randomly displaced supercells, with Born charges found by perturbation theory with PBEsol, on the crystal as relaxed in that.", "The strongest bonds set the cubic forces' share, which says little of a loosely held atom.", "The carriers' medians are weighted by the heat that each mode carries, and that of the free path needn't be the product of the other two. These medians follow whichever modes still carry the heat, so more scattering can raise them.", "Branches are counted from the lowest at each wavevector.", "The phonons' mesh has 75 wavevectors, and a listed mode's share of the heat is that of all its equivalent wavevectors together. The modes nearest Γ also stand for the longer waves that the mesh misses, so their shares, and those of the lowest frequencies, depend on the mesh. The four-phonon rates are sampled at random, so the lifetime and share of a mode that is scattered mostly that way can be far off.", "Tunnelling between branches is in the conductivity, and is left out of the shares of the heat and of the medians.", "An element's sites are numbered in the order in which the structure lists them.", "The heat capacity and the diffusivity too are the vibrations' alone.", "Wavevectors q are in the reciprocal axes of the conventional cell.", "The remaining notes are on the crystal's structure and ground state.", "The gap in r²SCAN is typically 20 to 30% too narrow, by our tests.", "r²SCAN can choose the wrong magnetic order, or give one to a crystal that really has none."], "caution": "Some of these results are doubtful; see the notes after them.", "structure": {"cell": {"a": 18.364, "b": 7.23, "c": 5.525}, "sites": [["Gd", "4c", 0.0191, 0.25, 0.0235], ["Gd", "4c", 0.216, 0.25, 0.0287], ["Gd", "8d", 0.0986, 0.0059, 0.5285], ["Ge", "4c", 0.3191, 0.25, 0.4909], ["O", "4c", 0.1206, 0.25, 0.274], ["O", "4c", 0.122, 0.25, 0.774], ["O", "4c", 0.3358, 0.25, 0.807], ["O", "4c", 0.3993, 0.25, 0.3126], ["O", "8d", 0.0086, 0.5241, 0.259], ["O", "8d", 0.2277, 0.5578, 0.8722]], "relaxed_in": "r²SCAN", "starting_structure": "a guess, made by putting other elements into another crystal's structure, and relaxing or resizing it with learned potentials"}, "values": {"conductivity_W_per_m_K": 1.6, "conductivity_by_axis_W_per_m_K": {"a": 1.3, "b": 1.7, "c": 1.7}, "isotopically_pure_conductivity_W_per_m_K": 1.6, "conductivity_in_100_nm_grains_W_per_m_K": 1.5, "conductivity_by_axis_within_one_100_nm_grain_W_per_m_K": {"a": 1.1, "b": 1.6, "c": 1.6}, "frequency_below_which_heat_is_carried_in_100_nm_grains_cm-1": {"50%": 67, "90%": 313}, "percent_of_heat_by_the_lowest_three_branches_in_100_nm_grains": 27, "lattice_thermal_diffusivity_mm2_per_s": 0.58, "isochoric_heat_capacity_MJ_per_m3_K": 2.75, "heat_carriers": {"median_free_path_nm": 6.5, "median_speed_km_per_s": 2.1, "median_lifetime_ps": 3.0, "percent_of_heat_capacity_that_carries_half_the_heat": 1.0}, "frequency_below_which_heat_is_carried_cm-1": {"50%": 63, "90%": 250}, "percent_of_heat_by_frequency_cm-1": {"0 to 50": 39, "50 to 100": 35, "100 to 150": 11, "150 to 200": 4, "200 to 250": 1, "250 to 300": 1, "300 to 350": 3, "350 to 400": 2, "over 400": 5}, "percent_of_heat_by_branch": {"1": 14, "2": 13, "3": 6, "4": 8, "5": 5, "6": 7, "7 to 156": 49}, "modes_that_carry_the_most_heat": [{"branch": 9, "at": "q = (1/3, 0, 1/5)", "equivalent_wavevectors": 4, "frequency_cm-1": 73, "speed_km_per_s": 4.3, "lifetime_ps": 3.8, "percent_of_heat": 4.6}, {"branch": 1, "at": "q = (1/3, 0, 0)", "equivalent_wavevectors": 2, "frequency_cm-1": 16, "speed_km_per_s": 2.6, "lifetime_ps": 34, "percent_of_heat": 3.8}, {"branch": 1, "at": "q = (1/3, 1/5, 0)", "equivalent_wavevectors": 4, "frequency_cm-1": 26, "speed_km_per_s": 2.4, "lifetime_ps": 12, "percent_of_heat": 3.4}, {"branch": 1, "at": "q = (0, 1/5, 0)", "equivalent_wavevectors": 2, "frequency_cm-1": 24, "speed_km_per_s": 2.5, "lifetime_ps": 18, "percent_of_heat": 3.4}, {"branch": 2, "at": "q = (1/3, 0, 0)", "equivalent_wavevectors": 2, "frequency_cm-1": 17, "speed_km_per_s": 2.7, "lifetime_ps": 26, "percent_of_heat": 3.2}, {"branch": 3, "at": "q = (1/3, 0, 0)", "equivalent_wavevectors": 2, "frequency_cm-1": 23, "speed_km_per_s": 3.6, "lifetime_ps": 14, "percent_of_heat": 2.8}, {"branch": 2, "at": "q = (0, 1/5, 0)", "equivalent_wavevectors": 2, "frequency_cm-1": 25, "speed_km_per_s": 2.5, "lifetime_ps": 15, "percent_of_heat": 2.8}, {"branch": 6, "at": "q = (1/3, 1/5, 0)", "equivalent_wavevectors": 4, "frequency_cm-1": 55, "speed_km_per_s": 3.9, "lifetime_ps": 3.7, "percent_of_heat": 2.7}], "heat_capacity_weighted_anharmonic_linewidth_percent_of_frequency": 5.1, "cubic_forces_at_classical_thermal_displacements_percent_of_harmonic": 21, "four_phonon_percent_of_heat_carrying_phonons_scattering": 29, "tunnelling_percent_of_conductivity": 39}, "ground_state": {"method": "r²SCAN", "program": "dft", "energy_above_hull_meV_per_atom": 0, "magnetic_order": "antiferromagnetic", "kind_of_order_is_decided_in_this_method": false}, "notes_on_the_results": {"notes": ["The forces are those of the antiferromagnetic state that was calculated, at 0 K. Its spins then have less symmetry than the crystal, so the fit averages the force constants over their domains, and misses the harmonic forces by 0.2%. Heat that the spins carry is left out, and so is their scattering of phonons. That scattering would lower the lattice's part, above all where the spins are disordered. In our test at 300 K, MnF₂, MnO and MnTe, and NiO and Fe₂O₃ with a U, came out at 0.7 to 1.4 times their measured conductivities, but Cr₂O₃ at 3.4 times.", "The conductivity would be 35% higher without four-phonon scattering, and unchanged in the relaxation-time approximation.", "Our own correction for the longest sound waves, which phono3py's mesh samples poorly, gives 8% of the conductivity.", "The grains' walls are taken to scatter every phonon. The conductivity in grains includes 0.62 W/(m K) of tunnelling, which was calculated again with the walls' scattering added to the modes' widths. The values by axis within one grain include tunnelling.", "Tunnelling isn't calculated again for the mean values without four-phonon scattering and with one isotope of each element, but is held at 0.61 W/(m K).", "By the fitted force constants, the lowest optical mode at Γ is 27 cm⁻¹, moving the atoms mostly along a, with 78% of its kinetic energy on Gd (77% on Gd3) and 21% on O (10% on O6); and the lowest mode of the waves that double the cell, at q = (1/2, 0, 0), is 24 cm⁻¹, moving the atoms mostly along c, with 76% of its kinetic energy on Gd (37% on Gd3 and 19% on Gd2) and 16% on O. Under 40 cm⁻¹ the fit can be off by tens of cm⁻¹, and can hide a weak instability. A mode can be low because its atoms are heavy, so these shares needn't show which atom is held most loosely.", "At 600 K its phonons are strongly damped. Heat then also shifts their frequencies, which is left out, and can change the value by a third or more.", "A separate calculation of its harmonic spectrum, by frozen waves, found no imaginary mode at its own wavevectors.", "The remaining notes are on the crystal's structure and ground state.", "The magnetic order is undecided, since the lowest states are too close to rank with confidence."]}, "run_times": {"this_property": ["Drawing of randomly displaced supercells: 6 s on 4 vCPUs (AMD EPYC).", "r²SCAN single point, 40 runs (spin-polarised): from 41 s (156 atoms, 2 k-points) to 6.7 min (260 atoms, 3 k-points) on 16 vCPUs (AMD EPYC), summing to 95 min.", "PBEsol single point, 2 runs (52 atoms, spin-polarised): 26 s (16 k-points) and 95 s (64 k-points) on 16 vCPUs (AMD EPYC).", "PBEsol relaxation (52 atoms, 16 k-points, spin-polarised, 7 steps): 57 s on 16 vCPUs (AMD EPYC).", "PBEsol single point with band energies, 2 runs (52 atoms, 64 k-points, spin-polarised): 2.5 min (bands at 21 k-points) and 2.8 min (bands at 44 k-points) on 16 vCPUs (AMD EPYC).", "PBEsol DFPT permittivity and Born charges with their ground state (52 atoms, 24 k-points, further k-points of its own for the field's response, spin-polarised): 6.0 min on 16 vCPUs (AMD EPYC).", "phono3py and FourPhonon, phonon Boltzmann transport with three-phonon scattering and randomly sampled four-phonon processes, after a fit of force constants to given forces (52 atoms, 75 three-phonon q-points): 17 min on 16 vCPUs (AMD EPYC).", "Together these used 34 vCPU-hours."]}}